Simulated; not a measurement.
{"formula": "Nb2RhGa", "space_group": "Pmmm", "property": "Bader charges", "method": {"name": "r²SCAN, with Bader's analysis of the density", "program": "our DFT code", "known_error": "In our tests on over 100 crystals, our DFT code's and VASP's mean charges of an element differed by 0.01 e in the median, and by about 0.3 e at most, in perchlorates, where our DFT code's match a calculation with all the electrons."}, "notes": ["A Bader charge is not an oxidation state: in a salt it's usually smaller, and in an alloy it also counts how the atoms share the space.", "Our own script averages the atoms' charges, and gives any maximum of the density on a bond between two like atoms of a non-metal or metalloid to those atoms.", "Electrons between the atoms, as in an electride, count as an atom's unless the density has a maximum there."], "values": {"mean_charges_e": {"Nb": 0.77, "Rh": -1.13, "Ga": -0.42}, "mean_basin_volumes_Å3": {"Nb": 14.6, "Rh": 18.5, "Ga": 15.6}}, "structure": {"cell": {"a": 2.845, "b": 4.079, "c": 5.464}, "sites": [["Nb", "2q", 0, 0, 0.2464], ["Rh", "1f", 0.5, 0.5, 0], ["Ga", "1h", 0.5, 0.5, 0.5]], "relaxed_in": "r²SCAN", "starting_structure": "a calculated one from the Alexandria database"}, "ground_state": {"method": "r²SCAN", "program": "our DFT code", "energy_above_hull_meV_per_atom": 76, "magnetic_order": "none"}, "run_times": {"this_property": ["Our DFT code, r²SCAN single point with Bader charges (4 atoms, 3,240 k-points): 30 s on 4 vCPUs (AMD EPYC)."]}}